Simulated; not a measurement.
{"formula": "Sr2(O2)Br3", "space_group": "C2/m", "property": "band gap", "method": {"name": "HSE06, without phonons or spin–orbit coupling", "program": "dft", "known_error": "We have no test on such magnets, and in our tests on 44 magnetic insulators of 3d metals HSE06 missed the measured gap by 0.7 eV on average."}, "notes": ["Whether the gap is direct is judged in the zone of the magnetic cell, which is twice as large as the crystal's primitive cell and folds its bands.", "The remaining notes are on the crystal's structure and ground state.", "r²SCAN+rVV10 can choose the wrong magnetic order, or give one to a crystal that really has none."], "structure": {"cell": {"a": 13.707, "b": 4.519, "c": 5.993, "beta": 89.69}, "sites": [["Sr", "4i", 0.3709, 0, 0.737], ["O", "4g", 0, 0.3517, 0], ["Br", "2c", 0, 0, 0.5], ["Br", "4i", 0.281, 0, 0.2449]], "relaxed_in": "r²SCAN+rVV10", "starting_structure": "a calculated one from the Alexandria database"}, "values": {"band_gap_eV": 3.36, "gap_type": "indirect, but nearly direct", "least_direct_gap_eV": 3.37, "sizes_of_the_largest_moments_within_atomic_spheres_μB": {"O": 0.32}}, "ground_state": {"method": "r²SCAN+rVV10", "program": "dft", "energy_above_hull_meV_per_atom": 55, "band_gap_eV": 1.73, "magnetic_order": "antiferromagnetic"}, "run_times": {"this_property": ["HSE06 single point with band energies (14 atoms, 24 k-points, bands at 5 k-points, spin-polarised): 66 s on 16 vCPUs (Intel Xeon)."]}}